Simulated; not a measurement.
{"formula": "Y4Bi3Te", "space_group": "I4/mmm", "property": "relaxed structure and formation energy", "method": {"name": "r²SCAN+rVV10", "program": "our DFT code", "known_error": "On compounds with a large volume per atom in our tests, it missed measured formation enthalpies by 0.06 eV per atom and volumes by 1.7% on average. Its competing phases and elements may have used one too. Put on one zero, their energies agreed within 0.13 meV per atom in nine of ten, but about one magnetic run in fifty ended in another state."}, "notes": ["A learned potential took the relaxation's first steps, and DFT finished it. No distortion of lower symmetry was looked for, except any that an order of spins or orbitals brings, so the crystal may be unstable against one.", "The values with spin–orbit coupling rest on a further run, with no atom moved. All the others leave it out. In our tests on six compounds, our DFT code and VASP differed by 0.01 eV per atom on average in the coupling's effect on the formation energy.", "The hull is built from a list of measured and predicted phases of these elements, in the same method. Most of those were relaxed by a learned potential and then loosely by DFT, which in a few left the potential's cell as it was.", "In our tests the cohesive energies of 22 transition metals missed by 0.4 eV per atom on average, and a compound carries its elements' errors in proportion.", "Without spin–orbit coupling, which lowers free atoms of Tl, Pb, Bi and Po, the cohesive energy is too high.", "The states at the Fermi level are averaged over about 0.1 eV.", "A label such as Y1 counts that element's sites, in the structure's order.", "The formation energy is relative to hcp Y (ferromagnetic in r²SCAN+rVV10, unlike the real metal; the moments lower it by about 40 meV per atom), rhombohedral Bi and trigonal Te.", "Our list of phases has no other structure of this formula, so none was compared."], "structure": {"cell": {"a": 6.257, "c": 12.502}, "sites": [["Y", "4c", 0, 0.5, 0], ["Y", "4e", 0, 0, 0.2481], ["Bi", "2a", 0, 0, 0], ["Bi", "4d", 0, 0.5, 0.25], ["Te", "2b", 0, 0, 0.5]], "relaxed_in": "r²SCAN+rVV10", "before_relaxation": {"source": "a calculated one from the Alexandria database", "space_group": "I4/mmm", "cell": {"a": 6.3, "c": 12.593}, "sites": [["Y", "4c", 0, 0.5, 0], ["Y", "4e", 0, 0, 0.2489], ["Bi", "2a", 0, 0, 0], ["Bi", "4d", 0, 0.5, 0.25], ["Te", "2b", 0, 0, 0.5]]}}, "values": {"formation_energy_eV_per_atom": -1.272, "energy_above_hull_meV_per_atom": 0, "cohesive_energy_eV_per_atom": 4.71, "band_gap_eV": 0.0, "states_at_fermi_level_per_eV_per_atom": 0.25, "unenhanced_sommerfeld_coefficient_mJ_per_K2_per_mol_of_atoms": 0.6, "density_g_per_cm3": 7.53, "volume_Å3_per_atom": 30.59, "magnetic_order": "none", "formation_energy_with_spin_orbit_eV_per_atom": -1.252, "band_gap_with_spin_orbit_eV": 0.0, "states_at_fermi_level_with_spin_orbit_per_eV_per_atom": 0.27, "dimensions_of_bonding": 3, "is_polar": false, "nearest_neighbours_Å": {"Y–Bi": 3.1, "Y–Te": 3.13}, "neighbours": {"Y1": "4 Bi at 3.13 Å and 2 Te at 3.13 Å", "Y2": "5 Bi (1 at 3.10 and 4 at 3.13 Å) and 1 Te at 3.15 Å", "Bi1": "6 Y (2 at 3.10 and 4 at 3.13 Å) [octahedron]", "Bi2": "6 Y at 3.13 Å [octahedron]", "Te": "6 Y (4 at 3.13 and 2 at 3.15 Å) [TeY₆ octahedron]"}, "lowest_mixture_of_other_formulas": [{"formula": "Y6Bi5Te", "space_group": "C2/m", "share_of_atoms": 0.5, "formation_energy_eV_per_atom": -1.234, "structure_is_from": "Alexandria"}, {"formula": "Y3Bi2Te", "space_group": "Immm", "share_of_atoms": 0.5, "formation_energy_eV_per_atom": -1.306, "structure_is_from": "OQMD"}], "energy_above_that_mixture_meV_per_atom": -1}, "notes_on_the_results": {"notes": ["The relaxed crystal is itself among the listed phases, one from Alexandria.", "No lower state came from starting with parallel spins."]}, "run_times": {"relaxation_and_ground_state": ["The learned potential PET-MAD, first guess at the structure, which DFT may not use (8 atoms): 12 s on 4 vCPUs (AMD EPYC).", "Our DFT code, r²SCAN+rVV10 single point, 5 runs (8 atoms): from 9 s (147 k-points, light settings) to 16 s (392 k-points) on 4 vCPUs (AMD EPYC), summing to 64 s.", "Our DFT code, r²SCAN+rVV10 relaxation, 2 runs (8 atoms): 10 s (147 k-points, 4 steps) and 13 s (392 k-points, 3 steps) on 16 vCPUs (AMD EPYC).", "Our DFT code, r²SCAN+rVV10 single point with band energies (8 atoms, 200 k-points, bands at 100 k-points): 9 s on 16 vCPUs (AMD EPYC).", "Our DFT code, r²SCAN+rVV10 single point with density of states (8 atoms, 75 k-points, 600-point k-mesh for the density of states): 14 s on 4 vCPUs (AMD EPYC).", "Our DFT code, r²SCAN+rVV10+SOC single point with density of states (8 atoms, 75 k-points, 600-point k-mesh for the density of states): 28 s on 16 vCPUs (AMD EPYC).", "Together these used 22 vCPU-minutes."]}}